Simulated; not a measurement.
{"fragment": "SiH2Cl2", "formula": "SiH2Cl2", "covered_by": "Cl*, 7 in the cell, or 7.2 a nm²", "face": "CsCl-type RuSi(110)", "about": "Part of a network of reactions for the thermal atomic layer deposition of RuSi on itself. The slab was cut from the crystal at rev-vdW-DF2's lattice (a = 2.931 Å), and is 6.3 Å thick, with its lowest 50% of atoms held and Ru and Si outermost. In rev-vdW-DF2 it had the lowest surface energy of 8 endings of 5 low-index faces that aren't polar, each in its smallest cell, at chemical potentials midway between those of the film's equilibria with its two neighbouring solids. In rev-vdW-DF2's tests of this slab with Cl, CO and an adatom, a finer k-mesh than the energies' moved an energy of adsorption by up to 0.03 eV (1.5%), a wider cell (where the site was the same) by 0.02 eV (1.1%), and more held layers by 0.04 eV (2.2%), where the percentages are of those energies' mean size. The film is taken to be this form of the crystal, though it may grow in another, or be amorphous.", "method": "Plane-wave PAW DFT in our DFT code. rev-vdW-DF2 made the structures and vibrations, from starts that learned potentials proposed, and r²SCAN+rVV10, optB88-vdW and RPBE are single points on those structures. optB88-vdW is close kin to rev-vdW-DF2, so their agreement shows little. RPBE has no dispersion, so it binds large fragments too weakly, to the slab and to each other. A star marks what is adsorbed. Energies are electronic, with no zero-point energy unless they say so. PET-MAD ran with D3 dispersion. The slab is Ru32Si32, with its lowest 32 atoms held, in a cell of 0.97 nm² by 25 Å, with a dipole correction. Its k-mesh is 2×2 shifted for structures and 3×3 for energies, which are extrapolated from a Gaussian smearing of 0.2 eV. Each energy had a search for lower electronic states. rev-vdW-DF2's also tested for a magnet, and the other methods have spin only where it found one. In a bond or a structure the slab's atoms are marked (s) and the layer's (l), and z is from the slab's highest atom under the layer alone. Atoms count as bonded within 1.22 times the sum of their covalent radii plus 0.1 Å, and hollows of different stacking aren't told apart. Wavenumbers are with the slab held still, so by the reduced mass the stretch of a bond to one of its atoms is too low, by up to about half where that atom is much the lighter. The layer is held still too, so the stretch of a heavy atom's bond to one of its light atoms can be several times too low. The layer's copies are spectators, and whatever the equation names is added to them. Every structure has that same count, which stay whole on the slab but are arranged anew, and its energy is taken against the layer alone, as its own search arranged it, which needn't be the lowest way. What is added can squeeze the spectators into the rest of a small cell, which can cost more than on a wide face at this coverage. Only a metal atom that is added, bare or in a complex, may bond to spectators, and not if one of its ligands is their like. Any other bond to one counts as another species, and so as another step. Whether such a layer would form, or last at a process's temperature, isn't tested here.", "the_layer_alone_in_rev-vdW-DF2": {"copies_by_their_bonds": {"Cl to 1 Ru and 1 Si": 4, "Cl to 1 Ru": 1, "Cl to 2 Ru and 1 Si": 1, "Cl to 1 Si": 1}}, "known_errors": ["Against 9 binding energies of H, O and small molecules on Ru, Rh and Ir, derived from measurements, the mean absolute error was 0.33 eV (29% of the mean size) in rev-vdW-DF2, 0.49 (43%) in r²SCAN+rVV10, 0.33 (29%) in optB88-vdW and 0.29 (25%) in RPBE. In rev-vdW-DF2, all of them were too strong. RPBE's error is mostly that of NH₃ and two alkanes, which it binds too weakly or not at all. In rev-vdW-DF2, 7 differences between them of over 0.2 eV (0.61 on average) were 25% off, and 100% had the right sign. So rev-vdW-DF2 missed our pass mark (0.2 eV and 25%, with differences under 50% off and 85% right in sign). Trends between faces are barely tested. No measured case had a halogen, a precursor or a large ligand, or was on Mo or a compound.", "That check is of clean faces. Among spectators only two values were checked, water's binding among O on Ru and CO's barrier to burning among O on Rh (with 0.44 of a layer, against the measured 0.5), and the mean absolute error was 0.18 eV (20% of the mean size) in rev-vdW-DF2, 0.33 (37%) in r²SCAN+rVV10, 0.18 (21%) in optB88-vdW and 0.27 (30%) in RPBE. These are too few for a pass.", "A lower arrangement may exist. A fragment that is no step's reactant has seldom had such a start.", "Of 161 random states and tops on covered faces, a search twice as long from another seed found one lower by over 0.1 eV for 29 (18%), by 1.12 eV at most, and only a higher one for 25. It found one for 1 of the 2 that had none.", "In 14 random cases with no spin in the narrower cells, VASP's r²SCAN+rVV10 gave the saddles' heights over their two ends within 0.008 eV of this program's on average (1.0% of their mean size), and 0.04 eV at worst."], "search": "The learned potential PET-MAD relaxed 112 starts, and then 64 changes to the lowest. The starts brought the free molecule down onto the layer or into a hole in it, or took its poses from the clean face, so a lower form may lie behind a barrier. Another learned potential relaxed the lowest again. DFT relaxed 6 of the proposed structures.", "reaction": "SiH2Cl2(g) → SiH2Cl2*", "its_energy_eV": {"covered": {"rev-vdW-DF2": -0.6, "r²SCAN+rVV10": -0.66, "optB88-vdW": -0.46, "RPBE": 1.01, "range": "1.67 eV, 245% of their mean size (0.20 eV without RPBE)", "signs": "differ, but only by RPBE's"}, "clean": {"rev-vdW-DF2": -1.69, "r²SCAN+rVV10": -1.89, "optB88-vdW": -1.51, "RPBE": -0.79}}, "rise_from_the_clean_face_eV": {"rev-vdW-DF2": 1.09, "r²SCAN+rVV10": 1.23, "optB88-vdW": 1.06, "RPBE": 1.79, "range": "0.73 eV, 56% of their mean size (0.17 eV without RPBE)", "signs": "agree"}, "entrance": {"about": "A rough estimate of what it costs to get through the layer. PET-MAD pressed the molecule through the layer onto the slab and lifted it off in several ways, and DFT relaxed only the highest point of the lowest one or two, with the height of its centre held and springs that keep its bonds from stretching far, which can raise it. A point whose layer then moved by over 0.8 Å is passed over, so the easiest way in may be lower. It lay 3.0 Å from the slab. That is no saddle, it includes any rearranging of the layer, and the factor has no entropy. The layer moved by up to 0.6 Å in that relaxation, so a point further in may lie higher.", "above_the_free_molecule_eV": {"r²SCAN+rVV10": 0.12, "optB88-vdW": 0.17, "RPBE": 0.94, "signs": "agree"}, "°C": [200, 300, 400], "log10_Boltzmann_factor": {"rev-vdW-DF2": [-1.7, -1.4, -1.2], "r²SCAN+rVV10": [-1.3, -1.0, -0.9], "optB88-vdW": [-1.9, -1.5, -1.3], "RPBE": [-10.0, -8.2, -7.0], "range": [8.7, 7.2, 6.1], "range_without_RPBE": [0.6, 0.5, 0.4]}}, "in_rev-vdW-DF2": {"bonded": "Si to 2 Ru; H to 1 Ru (×2)", "bonded_on_the_clean_face": "Si to 2 Ru; H to 1 Ru (×2)", "bonds_to_the_slab_Å": {"Si2–Ru(s)": [2.44, 2.53], "H3–Ru(s)": [1.71], "H4–Ru(s)": [1.68]}, "own_bonds_Å": {"Cl1–Si2": 2.06, "Si2–H3": 1.74, "Si2–H4": 1.71, "Si2–Cl5": 2.07}, "bader_charge_e": 0.08, "bader_charges_e": {"Cl1": -0.7, "Si2": 2.19, "H3": -0.33, "H4": -0.38, "Cl5": -0.71}, "work_function_eV": {"the_layer_alone": 5.92, "with_it": 5.94}, "wavenumbers_cm-1": "66 111 126 143 147 233 256 468 473 505 536 980 1118 1649 1748", "to_the_nearest_spectators_Å": ["H4–Cl(l) 2.55", "H3–Cl(l) 2.75", "Cl5–Cl(l) 3.15"], "structure_Å": "Cl1 0.00 0.00 2.90; Si2 -1.15 0.89 1.44; H3 -2.16 -0.50 1.15; H4 -0.02 2.11 1.06; Cl5 -2.31 2.18 2.58; Ru(s) -0.12 1.96 -0.61; Ru(s) -1.91 -0.32 -0.53; Cl(l) 0.11 4.59 1.63; Cl(l) -3.62 -2.74 1.80; Cl(l) -4.83 0.67 1.43"}, "doubts": ["Some of these results are doubtful; see the notes after them."], "notes_on_the_results": {"doubts": ["In rev-vdW-DF2 1 of 2 starts of SiH2Cl2* on the clean face didn't stay as they were. The lowest of those became SiHCl2* + H*, 0.47 eV above the given state, which may be short-lived.", "On PET-MAD 55 of 112 starts of SiH2Cl2* on the clean face broke up, so it may split as it lands. Its state is only the lowest that stayed whole."]}, "run_times": ["a search for a fragment's layers with the learned potential PET-MAD (80 atoms): 1,948 s on 16 vCPUs (AMD EPYC).", "anneals by molecular dynamics, and relaxations with a learned potential, and not DFT (71 atoms): 162 s on one shared H100.", "relaxations with a learned potential, and not DFT, 2 runs (71 to 76 atoms): 1 to 2 s each on one shared H100.", "rev-vdW-DF2 relaxation of a slab in our DFT code, 11 runs (71 to 76 atoms): 51 to 257 s each on 16 vCPUs (AMD EPYC, Intel Xeon).", "rev-vdW-DF2 single point on a slab in our DFT code, with a search for lower electronic states, 5 runs (71 to 76 atoms): 20 to 295 s each on 16 vCPUs (AMD EPYC, Intel Xeon).", "a search for a fragment's poses with the learned potential PET-MAD (69 atoms): 627 s on 16 vCPUs (AMD EPYC).", "a search for a fragment's poses among spectators with the learned potential PET-MAD (76 atoms): 875 s on 16 vCPUs (AMD EPYC).", "r²SCAN+rVV10 single point on a slab in our DFT code, with a search for lower electronic states, 3 runs (71 to 76 atoms): 83 to 130 s each on 16 vCPUs (AMD EPYC, Intel Xeon).", "optB88-vdW single point on a slab in our DFT code, with a search for lower electronic states, 3 runs (71 to 76 atoms): 33 to 65 s each on 16 vCPUs (AMD EPYC, Intel Xeon).", "RPBE single point on a slab in our DFT code, with a search for lower electronic states, 3 runs (71 to 76 atoms): 23 to 41 s each on 16 vCPUs (AMD EPYC, Intel Xeon).", "rev-vdW-DF2 force constants of an adsorbate by finite differences in our DFT code (76 atoms): 498 s on 16 vCPUs (Intel Xeon).", "rev-vdW-DF2 relaxation with a molecule's height held in our DFT code, with the learned potential PET-MAD choosing the steps, 2 runs (76 atoms): 69 to 263 s each on 16 vCPUs (AMD EPYC, Intel Xeon)."]}